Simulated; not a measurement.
{"conductor": "NiAl (CsCl type)", "boundary": "Σ57 (227)[1-10] symmetric tilt boundary", "disorientation_deg": 44.0, "series": ["The resistance of grain boundaries in NiAl (CsCl type): symmetric tilt about [1-10]", "The resistance of the Σ57 (227)[1-10] symmetric tilt boundary in cubic conductors"], "method": "Landauer transmission at zero bias between two semi-infinite perfect crystals, from plane-wave PAW DFT in our DFT code, in r²SCAN, PBEsol and LAK (the meta-GGA of Lebeda, Aschebrock and Kümmel), all on one structure. The junction's potential comes from a slab of 288 atoms, with about 15 Å or more of each crystal, k-points that span 57 Å or more, Fermi–Dirac occupations at 300 K and no search for lower electronic states. Each crystal's potential comes from a bulk run of its own. The plane waves fade out smoothly around 480 eV in r²SCAN, 360 eV in PBEsol and 570 eV in LAK. The conductance per area, G, is averaged over the electrons' energies at 300 K, with the atoms at rest, and is summed over 248 inequivalent k-points in r²SCAN, which the program refined. With G₁ and G₂ the perfect crystals' ballistic conductances, the specific resistance is 1/G − (1/G₁ + 1/G₂)/2, a formula that takes the arriving electrons' directions to be randomised. 1 fΩ m² is 10⁻¹⁵ Ω m². In r²SCAN, PBEsol and LAK we left out the program's second self-consistent run, at 300 K and on refined k-points.", "structure_found_by": "The clean boundary is flat, ordered and at 0 K. 481 trials on interatomic potentials, ranked by the learned potential PET-MAD, proposed its forms, at the crystal's own composition. r²SCAN relaxed the best in a periodic bicrystal, whose boundaries are about 13 Å apart, and this is the lowest that ended soundly, or the simplest that ties with it. It was then set between two perfect crystals at r²SCAN's lattice, which were held at the offset of that bicrystal's grains, and r²SCAN relaxed the 25 Å between them again, in a slab with about 7 Å or more of each.", "tests": "On 15 ordered grain boundaries in 11 conductors, 25 Å of each crystal in the slab changed the resistance by at most 0.5%. Relaxing a region about 10 Å thicker around each of those boundaries changed its resistance by at most 2%. As a second code, SIESTA with TBtrans repeated 200 of our smaller ordered boundaries in PBEsol, on the same structures and by the same formula. Of those, 95 had a guest, and 183 were drawn at random. It gave no result on 2 more. Our DFT code's whole resistance differed from SIESTA's by a median 1.3%, and by at most 20%.", "lab_check": "We found no usable measurement of the resistance of a boundary or fault in such a compound. On elemental metals' clean boundaries this method missed its lab check, as in earlier studies, since real polycrystals resisted up to several times as much.", "results": {"r²SCAN": {"specific_resistance_fOhm_m2": 0.518, "conductance_per_fOhm_m2": 0.6632, "perfect_crystal's_ballistic_conductance_per_fOhm_m2": 1.01, "percent_of_channels_reflected": 34.3, "program's_estimate_of_the_k_sum's_error_in_the_conductance_percent": 0.8}, "PBEsol": {"specific_resistance_fOhm_m2": 0.498, "conductance_per_fOhm_m2": 0.6733, "perfect_crystal's_ballistic_conductance_per_fOhm_m2": 1.01, "percent_of_channels_reflected": 33.5, "program's_estimate_of_the_k_sum's_error_in_the_conductance_percent": 0.9}, "LAK": {"specific_resistance_fOhm_m2": 0.55, "conductance_per_fOhm_m2": 0.6486, "perfect_crystal's_ballistic_conductance_per_fOhm_m2": 1.01, "percent_of_channels_reflected": 35.7, "program's_estimate_of_the_k_sum's_error_in_the_conductance_percent": 0.8}}, "range_across_methods_as_percent_of_their_mean": 9.9, "resistivity_that_one_such_boundary_across_a_line_every_10_nm_would_add_uOhm_cm": {"r²SCAN": 5.18, "PBEsol": 4.98, "LAK": 5.5}, "copper_calculated_likewise": {"boundary": "Σ5 (210)[001] symmetric tilt boundary", "specific_resistance_fOhm_m2": {"r²SCAN": 0.142, "PBEsol": 0.14, "LAK": 0.146}, "this_boundary's_over_that": {"r²SCAN": 3.6, "PBEsol": 3.6, "LAK": 3.8}}, "the_boundary": {"about": "In r²SCAN, for the clean boundary in the periodic bicrystal. A bond joins unlike atoms within 3.1 Å. An atom is disturbed if its neighbours lie, as a root mean square, over a tenth of the shortest bond from their places in either grain.", "lattice_constants_A": [2.864, 2.864, 2.864], "energy_J_m2": 1.239, "excess_volume_A3_per_A2": 0.34, "repeat's_area_A2": 61.9, "the_boundary's_plane_is": "no mirror or glide plane", "disturbed_atoms_per_nm2": 43.6, "net_bonds_missing_per_nm2": 8.1, "shortest_distances_A": {"bicrystal": {"Al–Al": 2.57, "Al–Ni": 2.28, "Ni–Ni": 2.42}, "bulk": {"Al–Al": 2.86, "Al–Ni": 2.48, "Ni–Ni": 2.86}}}, "its_electrons": {"method": "r²SCAN", "percent_reflected_at_0.15_eV_below_the_Fermi_level_at_it_and_0.15_eV_above": [35, 34, 35]}, "structure": {"repeat_in_the_plane_A": [[4.05, 0.0, 0.0], [-2.025, 15.2883, 0.0]], "lower_crystal": {"fills_the_heights_below_A": 0.399, "vectors_A": [[4.05, 0.0, 0.0], [2.025, 15.2883, 0.0], [-2.025, -6.7054, 0.3793]], "atoms_A": [["Ni", 2.025, 7.4, 4.287], ["Al", 2.025, 8.741, 6.373]]}, "atoms_between_A": [["Ni", 2.025, 13.298, 0.49], ["Al", 2.025, 2.313, 0.689], ["Ni", 0.0, 6.6, 0.864], ["Al", 2.025, 10.883, 1.056], ["Ni", 0.0, 15.185, 1.246], ["Al", 0.0, 4.192, 1.454], ["Ni", 2.025, 8.471, 1.624], ["Al", 0.0, 12.763, 1.807], ["Ni", 0.0, 1.783, 2.012], ["Al", 2.025, 6.062, 2.211], ["Ni", 0.0, 10.345, 2.377], ["Al", 2.025, 14.649, 2.568], ["Ni", 2.025, 3.658, 2.788], ["Al", 0.0, 7.933, 2.96], ["Ni", 2.025, 12.224, 3.123], ["Al", 2.025, 1.247, 3.334], ["Ni", 0.0, 5.537, 3.552], ["Al", 2.025, 9.808, 3.709], ["Ni", 0.0, 14.106, 3.876], ["Al", 0.0, 3.133, 4.118], ["Ni", 2.025, 7.406, 4.298], ["Al", 0.0, 11.68, 4.45], ["Ni", 0.0, 0.703, 4.65], ["Al", 2.025, 5.003, 4.898], ["Ni", 0.0, 9.268, 5.038], ["Al", 2.025, 13.56, 5.2], ["Ni", 2.025, 2.582, 5.436], ["Al", 0.0, 6.87, 5.652], ["Ni", 2.025, 11.143, 5.782], ["Al", 2.025, 0.149, 5.947], ["Ni", 0.0, 4.478, 6.267], ["Al", 2.025, 8.738, 6.392], ["Ni", 0.0, 13.005, 6.508], ["Al", 0.0, 2.055, 6.729], ["Ni", 2.025, 6.36, 7.013], ["Al", 0.0, 10.59, 7.115], ["Ni", 2.025, 14.902, 7.275], ["Al", 2.025, 3.964, 7.558], ["Ni", 0.0, 8.201, 7.752], ["Al", 2.025, 12.481, 7.86], ["Ni", 2.025, 1.496, 8.0], ["Al", 0.0, 5.813, 8.371], ["Ni", 2.025, 10.055, 8.487], ["Al", 0.0, 14.328, 8.543], ["Ni", 0.0, 3.393, 8.831], ["Ni", 0.0, 11.918, 9.144], ["Al", 2.025, 7.688, 9.136], ["Al", 0.0, 0.961, 9.319], ["Ni", 2.025, 5.377, 9.853], ["Al", 0.0, 9.55, 9.863], ["Ni", 2.025, 13.869, 9.963], ["Al", 2.025, 2.89, 10.081], ["Ni", 0.0, 7.133, 10.467], ["Ni", 2.025, 0.387, 10.502], ["Al", 2.025, 11.371, 10.515], ["Al", 0.0, 4.731, 11.012], ["Al", 0.0, 13.315, 11.143], ["Ni", 2.025, 9.009, 11.215], ["Ni", 0.0, 2.319, 11.289], ["Ni", 0.0, 10.951, 12.008], ["Al", 2.025, 6.499, 12.309], ["Al", 2.025, 15.087, 12.323], ["Ni", 2.025, 4.022, 12.331], ["Ni", 2.025, 12.71, 12.404], ["Al", 2.025, 1.618, 12.431], ["Al", 0.0, 8.488, 12.459], ["Ni", 0.0, 1.89, 13.685], ["Al", 0.0, 12.916, 13.7], ["Al", 0.0, 4.359, 13.761], ["Ni", 2.025, 8.536, 13.778], ["Al", 2.025, 10.991, 14.08], ["Ni", 2.025, 0.093, 14.236], ["Ni", 0.0, 6.863, 14.315], ["Al", 2.025, 2.696, 14.772], ["Ni", 2.025, 5.229, 14.725], ["Ni", 2.025, 13.548, 14.861], ["Al", 0.0, 9.24, 15.03], ["Al", 0.0, 0.585, 15.558], ["Ni", 0.0, 11.605, 15.691], ["Al", 2.025, 7.348, 15.801], ["Ni", 0.0, 3.014, 16.057], ["Al", 0.0, 14.027, 16.255], ["Ni", 2.025, 9.768, 16.292], ["Al", 0.0, 5.477, 16.392], ["Ni", 2.025, 1.199, 16.829], ["Al", 2.025, 12.167, 16.938], ["Ni", 0.0, 7.869, 17.141], ["Al", 2.025, 3.661, 17.288], ["Ni", 2.025, 14.574, 17.569], ["Al", 0.0, 10.273, 17.712], ["Ni", 2.025, 6.041, 17.871], ["Al", 0.0, 1.725, 18.131], ["Ni", 0.0, 12.688, 18.304], ["Al", 2.025, 8.434, 18.448], ["Ni", 0.0, 4.168, 18.546], ["Al", 0.0, 15.117, 18.88], ["Ni", 2.025, 10.827, 19.026], ["Al", 0.0, 6.548, 19.202], ["Ni", 2.025, 2.262, 19.415], ["Al", 2.025, 13.235, 19.632], ["Ni", 0.0, 8.959, 19.798], ["Al", 2.025, 4.677, 19.95], ["Ni", 0.0, 0.376, 20.194], ["Al", 0.0, 11.365, 20.373], ["Ni", 2.025, 7.088, 20.553], ["Al", 0.0, 2.814, 20.722], ["Ni", 0.0, 13.779, 20.948], ["Al", 2.025, 9.498, 21.121], ["Ni", 0.0, 5.211, 21.28], ["Al", 2.025, 0.921, 21.505], ["Ni", 2.025, 11.908, 21.714], ["Al", 0.0, 7.616, 21.879], ["Ni", 2.025, 3.338, 22.058], ["Al", 2.025, 14.325, 22.273], ["Ni", 0.0, 10.031, 22.446], ["Al", 2.025, 5.74, 22.63], ["Ni", 0.0, 1.462, 22.825], ["Al", 0.0, 12.446, 23.029], ["Ni", 2.025, 8.148, 23.202], ["Al", 0.0, 3.875, 23.386], ["Ni", 0.0, 14.867, 23.592], ["Al", 2.025, 10.565, 23.783], ["Ni", 0.0, 6.286, 23.975], ["Al", 2.025, 1.995, 24.153], ["Ni", 2.025, 12.985, 24.36], ["Al", 0.0, 8.695, 24.533], ["Ni", 2.025, 4.408, 24.728], ["Al", 0.0, 0.114, 24.913], ["Ni", 0.0, 11.107, 25.111], ["Al", 2.025, 6.818, 25.292]], "upper_crystal": {"fills_the_heights_above_A": 25.389, "vectors_A": [[-4.05, 0.0, 0.0], [-2.025, -15.2883, 0.0], [2.025, 6.7054, 0.3793]], "atoms_A": [["Ni", 0.0, 7.888, 17.139], ["Al", 0.0, 6.547, 19.225]]}}, "run_times": ["r²SCAN relaxation between two leads, in our DFT code (204 atoms): 344 s on 32 vCPUs (AMD EPYC).", "r²SCAN transmission in our DFT code (288 atoms): 219 s on one H100.", "PBEsol transmission in our DFT code (288 atoms): 198 s on one H100.", "LAK transmission in our DFT code (288 atoms): 286 s on one H100."]}